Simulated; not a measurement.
{"formula": "NbRh6Pt2", "space_group": "C2/m", "property": "relaxed structure and formation energy", "method": {"name": "r²SCAN", "program": "dft", "known_error": "On alloys and other crystals with few anions or none in our tests, it missed measured formation enthalpies by 0.05 eV per atom and volumes by 1.5% on average. Its competing phases and elements may have used any of our builds. Put on one zero, their energies agreed within 0.13 meV per atom in nine of ten, but about one magnetic run in fifty ended in another state."}, "notes": ["A learned potential took the relaxation's first steps, and DFT finished it. No distortion of lower symmetry was looked for, except any that an order of spins or orbitals brings, so the crystal may be unstable against one.", "The values with spin–orbit coupling rest on a further run, with no atom moved. All the others leave it out.", "The hull is built from a list of measured and predicted phases of these elements, in the same method. Most of those were relaxed by a learned potential and then loosely by DFT, which in a few left the potential's cell as it was.", "In our tests the cohesive energies of 22 transition metals missed by 0.4 eV per atom on average, and a compound carries its elements' errors in proportion.", "The states at the Fermi level are averaged over about 0.1 eV.", "A label such as Rh1 counts that element's sites, in the structure's order.", "The formation energy is relative to bcc Nb, fcc Rh and fcc Pt.", "Our list of phases has no other structure of this formula, so none was compared."], "structure": {"cell": {"a": 8.62, "b": 3.87, "c": 8.178, "beta": 107.88}, "sites": [["Nb", "2a", 0, 0, 0], ["Rh", "4i", 0.0021, 0, 0.3321], ["Rh", "4i", 0.3355, 0, 0.1146], ["Rh", "4i", 0.3387, 0, 0.4489], ["Pt", "4i", 0.3326, 0, 0.7767]], "relaxed_in": "r²SCAN", "before_relaxation": {"source": "a calculated one from the Alexandria database", "space_group": "C2/m", "cell": {"a": 8.712, "b": 3.908, "c": 8.254, "beta": 107.96}, "sites": [["Nb", "2a", 0, 0, 0], ["Rh", "4i", 0.0021, 0, 0.3321], ["Rh", "4i", 0.3349, 0, 0.1142], ["Rh", "4i", 0.3384, 0, 0.449], ["Pt", "4i", 0.3328, 0, 0.7772]]}}, "values": {"formation_energy_eV_per_atom": -0.283, "energy_above_hull_meV_per_atom": 32, "cohesive_energy_eV_per_atom": 5.89, "band_gap_eV": 0.0, "states_at_fermi_level_per_eV_per_atom": 1.01, "unenhanced_sommerfeld_coefficient_mJ_per_K2_per_mol_of_atoms": 2.37, "density_g_per_cm3": 14.08, "volume_Å3_per_atom": 14.43, "magnetic_order": "none", "formation_energy_with_spin_orbit_eV_per_atom": -0.282, "band_gap_with_spin_orbit_eV": 0.0, "states_at_fermi_level_with_spin_orbit_per_eV_per_atom": 1.01, "dimensions_of_bonding": 3, "is_polar": false, "nearest_neighbours_Å": {"Rh–Rh": 2.65, "Rh–Pt": 2.7, "Nb–Rh": 2.71}, "neighbours": {"Nb": "8 Rh (2 at 2.71, 4 at 2.73 and 2 at 2.75 Å) and 4 Pt at 2.75 Å [cuboctahedron]", "Rh1": "8 Rh at 2.71 to 2.76 Å, 1 Nb at 2.71 Å and 3 Pt (2 at 2.71 and 1 at 2.75 Å) [cuboctahedron]", "Rh2": "5 Rh (2 at 2.72, 1 at 2.73 and 2 at 2.78 Å), 4 Pt (1 at 2.72, 2 at 2.73 and 1 at 2.76 Å) and 3 Nb (2 at 2.73 and 1 at 2.75 Å) [cuboctahedron]", "Rh3": "9 Rh at 2.65 to 2.76 Å and 3 Pt (1 at 2.70 and 2 at 2.77 Å) [cuboctahedron]", "Pt": "10 Rh at 2.70 to 2.77 Å and 2 Nb at 2.75 Å [cuboctahedron]"}, "shortest_distances_of_other_pairs_Å": {"Nb–Nb": 3.87, "Pt–Pt": 3.87}, "lowest_mixture_of_other_formulas": [{"formula": "Rh", "share_of_atoms": 0.37}, {"formula": "NbRh4Pt4", "space_group": "I4/mmm", "share_of_atoms": 0.333, "formation_energy_eV_per_atom": -0.368, "structure_is_by_analogy": true}, {"formula": "NbRh2Pt", "space_group": "P4/mmm", "share_of_atoms": 0.296, "formation_energy_eV_per_atom": -0.649, "structure_is_from": "OQMD"}], "energy_above_that_mixture_meV_per_atom": 32}, "notes_on_the_results": {"notes": ["No lower state came from starting with parallel or opposed spins."]}, "run_times": {"relaxation_and_ground_state": ["The learned potential PET-MAD, first guess at the structure, which DFT may not use (9 atoms): 13 s on 4 vCPUs (AMD EPYC).", "r²SCAN single point, 18 runs (9 atoms): from 13 s (240 k-points, light settings) to 35 s (240 k-points, spin-polarised, light settings) on 4 vCPUs (AMD EPYC), summing to 6.9 min.", "r²SCAN single point, 3 runs: from 11 s (9 atoms, 675 k-points) to 19 s (18 atoms, 160 k-points, spin-polarised, light settings) on 16 vCPUs (AMD EPYC), summing to 47 s.", "r²SCAN relaxation (9 atoms, 300 k-points, 5 steps): 12 s on 16 vCPUs (AMD EPYC).", "r²SCAN single point with band energies (9 atoms, 320 k-points, bands at 467 k-points): 17 s on 16 vCPUs (AMD EPYC).", "r²SCAN single point with density of states (9 atoms, 144 k-points, 1,152-point k-mesh for the density of states): 13 s on 16 vCPUs (AMD EPYC).", "r²SCAN+SOC single point with density of states (9 atoms, 144 k-points, 1,152-point k-mesh for the density of states): 46 s on 16 vCPUs (AMD EPYC).", "Together these used 64 vCPU-minutes."]}}